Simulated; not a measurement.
{"formula": "CaSi2", "space_group": "P4_332", "property": "orbital make-up of the electronic states", "method": {"name": "r²SCAN, with Löwdin's projections of the states", "program": "our DFT code", "known_error": "In our tests on 61 crystals, our DFT code and VASP agreed within 0.05 eV on a centre and 1 point on a share nine times in ten, but another choice of orbitals often changes a share by 10 to 60% of itself, and typically moves a centre by 0.1 eV, or by 0.3 for an early metal's d and 0.7 for a metal's p."}, "notes": ["Our DFT code projects the states on free atoms' orbitals, made orthogonal by Löwdin's method, and our own script averages over energy, so counts and shares are approximate.", "A shell's centre is the mean energy of the middle 80% of its filled states, over all its element's atoms, and its marks are the means around their 10% and 90% points. Its count includes its share of the bonds, so a formally empty shell has one too.", "Energies are from the Fermi level, and states are counted down to −17 eV. A shell may have gaps between its marks, so its centre is a mean and needn't be a level. Weight in a distant band can pull a mark far out, and the centre too.", "Densities of states are of both spins, and are converged to about 5%, except beside narrow peaks and in dips. Those at the Fermi level are averaged over about 0.1 eV, so beside a steep edge they take in its tail.", "The rest of the states lies in shells that aren't named, such as most elements' outer s, or in no orbital, as between the atoms. Most metals' empty p shells aren't projected on, so their neighbours' counts and shares take in part of that weight.", "The empty d shell of Ca is projected on for the shares, and not for the counts.", "The d shell of Ca is wide enough to take in part of the neighbours' states, so its weight at the Fermi level can be too high."], "values": {"filled_shells": {"Si 3p": {"electrons_per_atom": 3.3, "centre_eV": -3.85, "lower_mark_eV": -8.4, "upper_mark_eV": -1.3}}, "states_at_the_fermi_level_per_eV_per_atom": 0.26, "mean_states_per_eV_per_atom_in_ranges_from_the_fermi_level": {"−1.5 to 0 eV": 0.22, "−0.3 to 0 eV": 0.18, "0 to 0.3 eV": 0.19, "0 to 1.5 eV": 0.5}, "shares_at_the_fermi_level_percent": {"Si 3p": 43, "Ca 3d": 20, "the rest": 37}, "states_at_the_fermi_level_per_eV_per_atom_of_its_element": {"Ca 3d": 0.15, "Si 3p": 0.17}}, "structure": {"cell": {"a": 6.358}, "sites": [["Ca", "4a", 0.125, 0.125, 0.125], ["Si", "8c", 0.4277, 0.4277, 0.4277]], "relaxed_in": "r²SCAN", "starting_structure": "a calculated one from the Alexandria database"}, "ground_state": {"method": "r²SCAN", "program": "our DFT code", "energy_above_hull_meV_per_atom": 51, "magnetic_order": "none"}, "notes_on_the_results": {"notes": ["Within 1.5 eV of the Fermi level the density of states, per eV and atom and averaged over about 0.1 eV, is highest (0.94) at the upper end of that range. Within 1.5 eV of the Fermi level it is lowest (0.13) at −0.40 eV.", "The remaining notes are on the crystal's structure and ground state.", "The crystal lies 51 meV per atom above another structure of this formula, one from the Materials Project in space group R-3m."]}, "run_times": {"this_property": ["Our DFT code, r²SCAN single point with density of states, 2 runs (12 atoms, 6×6×6 k-mesh, 11×11×11 k-mesh for the density of states): 7 to 8 s each on 16 vCPUs (AMD EPYC).", "Of these, the runs added for the analysis of the shells (methods run: r²SCAN) used 1.9 vCPU-minutes.", "Of these, the runs added for the analysis of the Fermi level (methods run: r²SCAN) used 2.1 vCPU-minutes.", "A calculation may also rest on runs that weren't added for it."]}}